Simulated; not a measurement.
{"formula": "K5VO4F2", "space_group": "Amm2", "property": "band gap", "method": {"name": "HSE06, without phonons or spin–orbit coupling, but for the values that name the coupling", "program": "dft"}, "notes": ["Coordinates of k are in the reciprocal axes of the conventional cell."], "structure": {"cell": {"a": 7.63, "b": 9.573, "c": 6.181}, "sites": [["K", "2a", 0, 0, 0], ["K", "8f", 0.2623, 0.1866, 0.4843], ["V", "2b", 0.5, 0, 0.9856], ["O", "4c", 0.3167, 0, 0.1476], ["O", "4e", 0.5, 0.1444, 0.8205], ["F", "4d", 0, 0.2163, 0.7451]], "relaxed_in": "r²SCAN", "starting_structure": "a calculated one from the Alexandria database"}, "values": {"band_gap_eV": 5.57, "gap_type": "indirect, but nearly direct", "valence_top_at": "zone-boundary point k = (0, 0.5, 0.5)", "conduction_bottom_at": "Γ", "least_direct_gap_eV": 5.59, "least_direct_gap_at": "Γ", "band_gap_with_spin_orbit_eV": 5.57}, "ground_state": {"method": "r²SCAN", "program": "dft", "energy_above_hull_meV_per_atom": 33, "band_gap_eV": 4.53, "magnetic_order": "none"}, "notes_on_the_results": {"notes": ["Spin–orbit coupling doesn't change the gap in r²SCAN on this structure, and so is taken not to change HSE06's."], "on_the_method": {"known_error": "In our tests on 35 oxides of early transition metals to which it gave over 4 eV, HSE06's gap was always wider than the measured one, mostly an edge of absorption, by 1.0 eV on average."}}, "run_times": {"this_property": ["HSE06 single point with band energies (12 atoms, 24 k-points, bands at 2 k-points): 18 s on 16 vCPUs (AMD EPYC).", "r²SCAN+SOC single point with band energies (12 atoms, 48 k-points, with a search for the band edges over many further k-points): 42 s on 16 vCPUs (Intel Xeon).", "Together these used 16 vCPU-minutes.", "Of these, the runs added for a study of the band edges with spin–orbit coupling (methods run: r²SCAN+SOC) used 11 vCPU-minutes.", "A calculation may also rest on runs that weren't added for it."]}}